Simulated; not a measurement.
{"formula": "Tl4BrCl3", "space_group": "Pmmm", "property": "effective masses", "method": {"name": "r²SCAN+rVV10 without spin–orbit coupling or phonons, as the bare bands' conductivity masses, averaged over each edge's carriers at 300 K", "program": "The DFT code and BoltzTraP2 26.3.1", "known_error": "Without spin–orbit coupling, masses in compounds of Tl, Pb, Bi, Po or At can be far off, and in our tests on two lead chalcogenides were about four times the measured ones or more."}, "notes": ["A carrier's mass is the harmonic mean over directions.", "The distance to the next band is the least at one k-point, among the states within 0.1 eV of the edge.", "Spin–orbit coupling on its heavy atoms can change the masses markedly.", "Coordinates of k are in the reciprocal axes of the conventional cell.", "The remaining notes are on the crystal's structure and ground state.", "Without spin–orbit coupling, the gap in r²SCAN+rVV10 of a halide of Tl or Pb is typically about 10% too narrow.", "With spin–orbit coupling a gap in r²SCAN+rVV10 is usually too narrow, so it needn't be nearer the real one than the gap without."], "values": {"electron_mass_mₑ": 0.26, "electron_masses_by_direction_mₑ": {"along c": 0.24, "along b": 0.24, "along a": 0.3}, "electron_density_of_states_mass_mₑ": 0.28, "effective_density_of_conduction_states_at_300_K_per_cm3": 3.7e+18, "conduction_bottom_at": "zone-boundary point k = (0, 0.5, 0)", "distance_to_the_next_conduction_band_eV": 0.08, "hole_mass_mₑ": 0.47, "hole_masses_by_direction_mₑ": {"along b": 0.26, "along a": 0.66, "along c": 1.1}, "hole_density_of_states_mass_mₑ": 0.51, "effective_density_of_valence_states_at_300_K_per_cm3": 9.1e+18, "valence_top_at": "zone-boundary point k = (0, 0.5, 0)", "distance_to_the_next_valence_band_eV": 0.08}, "structure": {"cell": {"a": 3.839, "b": 5.429, "c": 10.822}, "sites": [["Tl", "1a", 0, 0, 0], ["Tl", "1c", 0, 0, 0.5], ["Tl", "2r", 0, 0.5, 0.2575], ["Br", "1f", 0.5, 0.5, 0], ["Cl", "1h", 0.5, 0.5, 0.5], ["Cl", "2s", 0.5, 0, 0.2532]], "relaxed_in": "r²SCAN+rVV10", "starting_structure": "a calculated one from the Materials Project"}, "ground_state": {"method": "r²SCAN+rVV10", "program": "dft", "energy_above_hull_meV_per_atom": 4, "magnetic_order": "none"}, "notes_on_the_results": {"notes": ["The remaining notes are on the crystal's structure and ground state.", "An estimate puts this formula's other structure higher. It rests on a stored DFT result in the DFT code's r²SCAN, shifted by a fit to the scale of the DFT code's r²SCAN+rVV10. Only the shift depends on a structure that a learned potential relaxed."]}, "run_times": {"this_property": ["r²SCAN+rVV10 single point with band energies (8 atoms, 48 k-points, bands at 54 k-points): 9 s on 4 vCPUs (AMD EPYC).", "r²SCAN+rVV10 single point with band energies, 5 runs (8 atoms, 48 k-points): from 7 s (bands at 254 k-points) to 10 s (bands at 320 k-points) on 16 vCPUs, summing to 43 s.", "BoltzTraP2, band interpolation and Boltzmann transport (8 atoms, 6 bands, 709 irreducible k-points): 23 s on 4 vCPUs (Intel Xeon).", "Together these used 14 vCPU-minutes."]}}